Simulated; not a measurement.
{"formula": "Cu2HgGeTeSe3", "space_group": "Cm", "property": "dielectric response", "method": {"name": "r²SCAN perturbation theory for the field, and r²SCAN+rVV10 finite displacements for the vibrations, at 0 K", "program": "dft", "known_error": "In our tests against measurements, in r²SCAN, electronic permittivities were typically 5% off (81 crystals)."}, "notes": ["HSE06, or a U, can also open a gap in a crystal that is really a metal, and an insulator's response then doesn't apply to it.", "The remaining notes are on the crystal's structure and ground state.", "The ground state's two gaps alone don't show whether spin–orbit coupling has inverted the bands.", "r²SCAN+rVV10 puts Cu's and Ag's filled d levels too high, so such a compound's gap is typically 0.6 to 1.1 eV too narrow, and can close."], "structure": {"cell": {"a": 8.31, "b": 8.282, "c": 6.941, "beta": 126.05}, "sites": [["Cu", "4b", 0, 0.236, 0], ["Hg", "2a", 0.49, 0, 0.483], ["Ge", "2a", 0.9752, 0, 0.4796], ["Te", "2a", 0.3611, 0, 0.7716], ["Se", "2a", 0.8885, 0, 0.7549], ["Se", "4b", 0.3536, 0.2706, 0.2137]], "relaxed_in": "r²SCAN+rVV10", "starting_structure": "a calculated one from the Open Quantum Materials Database"}, "values": {"static_permittivity": null, "electronic_permittivity": null, "ionic_permittivity": null, "refractive_index": null, "principal_refractive_indices": null, "birefringence": null, "reflectance_below_the_gap": null, "electronic_polarisability_Å3_per_formula_unit": null, "static_permittivity_tensor": null, "electronic_permittivity_tensor": null, "born_charges_e": null, "infrared_active_frequencies_cm-1": null, "permittivity_that_each_adds": null, "other_optical_frequencies_cm-1": null, "highest_polar_longitudinal_frequency_cm-1": null}, "ground_state": {"method": "r²SCAN+rVV10", "program": "dft", "energy_above_hull_meV_per_atom": 25, "magnetic_order": "none"}, "notes_on_the_results": {"notes": ["No permittivity is given. In r²SCAN+rVV10 the crystal has no gap, so it screens a steady field completely.", "The crystal has no gap in r²SCAN+rVV10, and a separate run found one of 0.46 eV in HSE06. Band gap in HSE06, with spin–orbit coupling: 0.34 eV, against 0.46 eV without it."]}}